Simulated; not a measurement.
{"formula": "BaCaAl4O8", "space_group": "P-31m", "property": "refractive index and optical absorption", "method": {"name": "r²SCAN by independent particles, moved to HSE06's gap, without excitons, local fields, phonons or spin–orbit coupling", "program": "dft", "known_error": "In our tests on 54 crystals with direct gaps over 1.2 eV, it missed the refractive index measured below the gap by 3% on average, while Abbe numbers were about a quarter too high, and absorption near the edge was often only half the measured."}, "notes": ["The onsets share the error of HSE06's gap. In our tests on 19 crystals other than halides to which it gave over 6 eV, HSE06 missed the measured gap, mostly an edge of absorption, by 0.65 eV on average, and was usually too narrow.", "The remaining notes are on the crystal's structure and ground state.", "The gap in r²SCAN is typically 20 to 30% too narrow, by our tests."], "structure": {"cell": {"a": 5.226, "c": 7.551}, "sites": [["Ba", "1a", 0, 0, 0], ["Ca", "1b", 0, 0, 0.5], ["Al", "4h", "1/3", "2/3", 0.232], ["O", "2c", "1/3", "2/3", 0], ["O", "6k", 0.354, 0, 0.2995]], "relaxed_in": "r²SCAN", "starting_structure": "a calculated one from the Open Quantum Materials Database"}, "values": {"refractive_index_at_long_wavelengths": 1.7, "electronic_permittivity": 2.88, "refractive_index_at_589_nm": 1.71, "refractive_index_at_589_nm_by_polarisation": {"across c": 1.72, "along c": 1.71}, "birefringence_at_long_wavelengths": 0.007, "birefringence_at_589_nm": 0.008, "abbe_number": 59, "onset_of_direct_absorption_at_1_per_μm_eV": 6.93, "onset_above_band_gap_eV": 0.61, "onset_of_direct_absorption_at_10_per_μm_eV": 7.43, "direct_absorption_at_589_nm_per_μm": 0, "efficiency_of_an_ideal_solar_cell_0.5_μm_thick_by_direct_absorption_percent": 0.0}, "ground_state": {"method": "r²SCAN", "program": "dft", "energy_above_hull_meV_per_atom": 0, "magnetic_order": "none"}, "notes_on_the_results": {"notes": ["Every transition is moved up by 0.96 eV, which makes the least direct gap 6.32 eV, as in HSE06. That is also its band gap.", "The transition across r²SCAN's least direct gap, at Γ, is weak: its Kane energy 2|p|²/m is 0.95 eV, as a mean over polarisations (1.4 across c and 0.00 along c). That is summed over the 2 transitions within about 0.03 eV of the lowest. The first transition at that point whose mean Kane energy is 1 eV or more lies 0.69 eV higher.", "Direct absorption that is under 1 per μm, but can still matter in a thick piece, begins at the least direct gap of 6.32 eV.", "Some polarisation reaches 1 per μm at 6.54 eV, and at 7.00 eV all of them do, a spread of 0.46 eV. By axis, it is first reached at 6.54 eV across c and 7.00 eV along c.", "Up to 13 eV, the mean ε₂, smoothed, has peaks of 3.6 at 8.8 eV, 3.5 at 9.9 eV and 3.2 at 12.7 eV."]}, "run_times": {"this_property": ["HSE06 single point with band energies (14 atoms, 24 k-points, bands at 1 k-point): 10 s on 16 vCPUs (AMD EPYC).", "r²SCAN single point with independent-particle optics, 2 runs (14 atoms, 81 k-points): 6 s (1 k-point for the optics, 36 empty bands) and 2.4 min (50 empty bands) on 4 vCPUs (AMD EPYC).", "Together these used 13 vCPU-minutes."]}}